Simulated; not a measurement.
{"formula": "LaPu2F11", "space_group": "Ibam", "property": "magnetic ground state among collinear orders", "method": {"name": "r²SCAN+U (U = 1 eV on Pu)", "program": "dft", "known_error": "Our tests don't give its error for the magnetic order of a compound of Np or Pu, and it can choose the wrong order, or give one to a crystal that really has none."}, "notes": ["The moments are spins alone, and a site's is that within a sphere whose radius is about 0.4 of its atom's shortest bond.", "The values with spin–orbit coupling rest on a further run, with no atom moved and the spins started along c. All the others leave it out. A small change in an actinide's spin doesn't show that the coupling matters little.", "The moments on plutonium are the spins alone, without the orbital moment, which opposes the spin and is usually as large or larger. The real moments on plutonium, and their order, may be quite different, or they may vanish.", "With spin–orbit coupling a gap in r²SCAN+U is usually too narrow, so it needn't be nearer the real one than the gap without."], "caution": "Some of these results are doubtful; see the notes after them.", "structure": {"cell": {"a": 8.332, "b": 10.65, "c": 11.297}, "sites": [["La", "4a", 0, 0, 0.25], ["Pu", "8j", 0.1422, 0.3193, 0], ["F", "4d", 0.5, 0, 0], ["F", "8j", 0.1313, 0.7149, 0], ["F", "16k", 0.0902, 0.1796, 0.1367], ["F", "16k", 0.2286, 0.0701, 0.3675]], "relaxed_in": "r²SCAN+U (U = 1 eV on Pu)", "starting_structure": "a calculated one from the Alexandria database"}, "values": {"magnetic_order": "antiferromagnetic", "kind_of_order_is_decided_in_this_method": true, "net_moment_μB_per_formula_unit": 0.0, "site_moments_μB": {"Pu": [3.52, -3.52]}, "with_spin_orbit": {"sizes_of_spin_moments_μB": {"Pu": 3.37}}, "without_it_on_the_same_k_points": {"sizes_of_spin_moments_μB": {"Pu": 3.52}}, "list_of_orders": [{"order": "the ground state's order (spins opposed in all of the Pu–Pu pairs at 4.42 Å, all at 4.52 Å, all at 6.11 Å and none at 6.13 Å)", "energy_meV_per_magnetic_atom": -2.0}, {"order": "spins opposed in all of the Pu–Pu pairs at 4.42 Å, all at 4.52 Å, none at 6.11 Å and all at 6.13 Å", "energy_meV_per_magnetic_atom": -2.0}, {"order": "spins opposed in none of the Pu–Pu pairs at 4.42 Å, all at 4.52 Å, none at 6.11 Å and none at 6.13 Å", "energy_meV_per_magnetic_atom": -1.7}, {"order": "spins opposed in none of the Pu–Pu pairs at 4.42 Å, all at 4.52 Å, all at 6.11 Å and all at 6.13 Å", "energy_meV_per_magnetic_atom": -1.7}, {"order": "parallel spins", "energy_meV_per_magnetic_atom": 0}]}, "ground_state": {"method": "r²SCAN+U", "program": "dft", "energy_above_hull_meV_per_atom": 49}, "notes_on_the_results": {"notes": ["By their coarse meshes of k-points, the list's energies can be several meV off.", "Spins are opposed in all of the Pu–Pu pairs at 4.42 Å and in all at 4.52 Å. The spins form alternating (010) layers, 1.5 to 3.8 Å apart. The pairs that F bridges at over 140° are Pu–F–Pu at 4.42 Å (159°) and 4.52 Å (180°), all opposed.", "This is the lowest state found from nine collinear starts. The list's distances and energies, per Pu, are from rougher runs with fewer k-points, on the structure relaxed from parallel spins. With the full k-points, and relaxed only where that promised a gain, this state lies 2.0 meV per Pu below parallel spins. Relaxing this order promised next to no gain, so its structure is the one to which the parallel start relaxed. The list leaves out further states, from −1.0 up.", "The electrons with a U may settle in several states, and this is the lowest that a search found in this cell."]}}